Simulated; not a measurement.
{"formula": "SrNiIrO6", "space_group": "P312", "property": "band gap and magnetic moments under pressure", "method": {"name": "r²SCAN+U (U = 2.4 eV on Ni), from cells of slightly less and more volume with the shape and atoms relaxed, at 0 K", "program": "dft", "known_error": "In our tests of r²SCAN on nine mostly stiff crystals without moments, the gap's dE/d ln V was on average 1.0 eV from the measured one and its dE/dP 7 meV per GPa, though a soft crystal's error per GPa can be many times that, and those tests say nothing of a magnet's slopes."}, "notes": ["The slopes leave out spin–orbit coupling, which can change them.", "The remaining notes are on the crystal's structure and ground state.", "The magnetic orders were compared without spin–orbit coupling, which is strong on Ir, and can change which is lowest.", "r²SCAN+U can choose the wrong magnetic order, or give one to a crystal that really has none."], "caution": "Some of these results are doubtful; see the notes after them.", "values": {"gap_slope_with_pressure_meV_per_GPa": -4.3, "gap_slope_with_log_volume_eV": 0.46, "least_direct_gap_slope_with_log_volume_eV": 0.28, "log_moment_slope_with_log_volume": 0.15, "hydrostatic_bulk_modulus_GPa": 106}, "structure": {"cell": {"a": 5.007, "c": 5.425}, "sites": [["Sr", "1a", 0, 0, 0], ["Ni", "1d", "1/3", "2/3", 0.5], ["Ir", "1f", "2/3", "1/3", 0.5], ["O", "6l", 0.3677, -0.0084, 0.6923]], "relaxed_in": "r²SCAN+U (U = 2.4 eV on Ni)", "starting_structure": "a calculated one from the Alexandria database"}, "ground_state": {"method": "r²SCAN+U", "program": "dft", "energy_above_hull_meV_per_atom": 54, "band_gap_eV": 0.62, "band_gap_with_spin_orbit_eV": 0.56, "magnetic_order": "antiferromagnetic"}, "notes_on_the_results": {"notes": ["With 2% less and more volume (steps of 0.02 in ln V), and the shape and atoms relaxed, in the same magnetic order, the pressure changes by +2.23 and −2.03 GPa, which is a bulk modulus of 106 GPa. Each 1% of volume changes a by 0.20% and c by 0.60%.", "The r²SCAN+U gap changes by −10 meV when squeezed and by +8 meV when stretched, so dE/d ln V is 0.46 eV and dE/dP is −4.3 meV per GPa.", "The least direct gap changes by −7 meV when squeezed and by +4 meV when stretched, so its dE/d ln V is 0.28 eV and its dE/dP is −2.6 meV per GPa.", "The integral of the spin density's size, which is 0.33 μB per atom, changes by −0.28% when squeezed and by +0.30% when stretched, so d ln m/d ln V is 0.15.", "A slope of under 1 eV in the volume is within the method's error, so even its sign is unsure.", "The remaining notes are on the crystal's structure and ground state.", "In its magnetic order, a distortion shifts atoms by up to 0.01 Å, which is averaged out in the structure that is given.", "The crystal has moments on Ir, which has no U, and in our tests on such compounds the gap in r²SCAN+U was typically a third of HSE06's."]}, "run_times": {"this_property": ["r²SCAN+U relaxation in a fixed cell, 7 runs (36 atoms, 100 k-points, spin-polarised): from 90 s (3 steps) to 2.5 min (4 steps) on 16 vCPUs (AMD EPYC), summing to 14 min.", "r²SCAN+U single point with band energies, 3 runs (36 atoms, 100 k-points, spin-polarised): from 75 s (bands at 36 k-points) to 2.0 min (bands at 51 k-points) on 16 vCPUs (AMD EPYC), summing to 5.0 min.", "Together these used 5.0 vCPU-hours."]}}